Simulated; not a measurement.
{"property": "capture of carriers at a defect's level", "host": "crystalline InGaZnO₄, with Ga and Zn ordered in rows", "formula": "InGaZnO4", "space_group": "P2/m", "defect": "a vacancy of O next to an interstitial H", "symbol": "v_O–H_i", "level": "(+2/+1)", "lies_on": "site 4 of O's 4 kinds (3 In and 1 Zn at a mean 2.12 Å in the crystal)", "method": "Every value is calculated by DFT, and not measured, in our plane-wave PAW DFT code. Each is under its method's name: the screened hybrid HSE06; DD-r²SCAN, which is r²SCAN with a share of 1/ε∞ = 0.247 of unscreened exact exchange; the middle-range hybrid HISS; or plain r²SCAN, whose gap is too narrow. The cell has 168 sites, on r²SCAN's lattice, with one mean-value k-point and smooth cutoffs centred on 510 eV (HSE06 and HISS) and 540 eV (DD-r²SCAN and r²SCAN). Each charge's start came from a search of many sites, shapes and spins in r²SCAN and HSE06, on an earlier build. HSE06 relaxed those starts. To find two states that a downhill path joins, one charge's structure is then given the other charge and relaxed. Each method relaxed both states at those spins, and followed each along the line through the minima, with closed shells kept unpolarised. Lower electronic states were searched for at both minima's structures, and not at the other points. The points take a looser SCF tolerance than the default, which moved a test's energy by under 0.2 meV. Where the carrier leaves its orbital on the defect, the difference of the two curves is extended as a straight line. Levels have Kumagai and Oba's correction (Phys. Rev. B 89, 195205), and count from that method's own band edges. The ions beyond the cell are added, as a second vibration that a point charge displaces, to the relaxation energies, Huang–Rhys factors, light, barriers and cross-sections. Cross-sections follow Alkauskas, Yan and Van de Walle (Phys. Rev. B 90, 075202), on each method's anharmonic curves. All take HSE06's electron–phonon coupling with the bands within 26 meV of the edge, uncorrected for the cell's charge, and a point charge's Sommerfeld factor at HSE06's harmonic mean mass. That analysis is by our own code. There is no spin–orbit coupling, dispersion term, vibrational entropy or narrowing of the gap by vibrations.", "lab_check": {"result": "This kind missed most of the marks that were set before it was compared with measurements. Only its levels passed. The figures are HSE06's, mostly for Si, Ge and GaN, and no gate oxide or silicon nitride was checked.", "levels": "Passed in HSE06 and DD-r²SCAN, and missed in the other two. 55 of 57 were found, and missed by 0.13 eV on average (10% of the gap), and by up to 0.67. DD-r²SCAN's missed by 0.13, HISS's by 0.18 and r²SCAN's by 0.28. Differences within a host missed by 0.14 eV, which is 90% of their mean size, though those over 0.2 eV had the right sign in 93% of pairs. The only three in oxides (Ga₂O₃ and ZnO) were all about 0.4 eV too shallow (34 to 71% of their depth). HSE06's gaps of GaN and AlN are 8% too narrow, and the other hybrids' 5 to 16% too wide. Oxides' gaps may be further off.", "relaxation_energies": "Missed. 20 were too large by 0.17 eV on average (53% of the measured mean), as an offset and not a factor, and the other hybrids' were larger still. In GaN about 0.07 eV of that comes from how the measured ones are defined. Changes within a host were good to 28%, and those over 0.1 eV had the right sign in 96% of pairs. Ten phonon energies were 37% too low, largely as they leave out the ions beyond the cell.", "light": "Missed. All 16 energies were too low, by 0.45 eV on average (17%; DD-r²SCAN's missed by 12% and HISS's by 11%) and by up to 1.3 in ZnO, though changes over 0.2 eV within a host all had the right sign. Ten widths in GaN were within 11% on average, but their order was unreliable.", "cross_sections": "Missed badly. 30 of 44 got a value. The 16 that release under three times their relaxation energy were off by a median factor of 10, and by up to 10⁵. The other 14 were off by a median factor of about 6,000, and by up to 10¹⁰ or more, nearly all too low, as were all 7 at attractive centres.", "barriers": "Missed. The cross-sections' own had a value for only 11, which missed by 0.02 eV on average, or as much as their size. Of the 16 classical barriers on the curves, 8 were under 0.1 eV, and the rest were 0.12 to 2.3 eV. So a high barrier or a small cross-section here doesn't show that the real capture is slow."}, "known_error": "A random sample, of 69 levels of 25 defects, was repeated in HSE06 in a cell about twice as large, at one k-point. In gaps over 2 eV the levels moved by 0.3% of the gap on average, the relaxation energies by 1.5% of their mean and the barriers by 5% of theirs. In narrower gaps those were 1.3%, 7% and 27%, the last mostly in a few cases. Cross-sections typically moved under twofold, but at worst by over 10⁵ (in Ge). By the later, fuller set of those repeats, about one in nine distances between the minima, and one in seven Huang–Rhys factors, moved by 10% or more. Searching 26 crossings in all coordinates changed their barriers by about 20% of their mean, and lowered 5 by over 0.1 eV. In a small cell, VASP's HSE06 repeated 172 sums of the two relaxation energies to 0.3% of their mean in the wider gaps, and to 0.5% in the narrower. In one more it ended in another electronic state, and was 55% higher. A barrier that rests on an extended curve is rough. Searching 61 defects again, with three times the random moves, found a lower state at 7 of their 183 stable charges (4%).", "definitions": "Q is the mass-weighted distance along the straight line from the higher charge's minimum (x = 0) to the lower's (x = 1). A charge's relaxation energy is its energy at the other's structure above its own minimum. Its phonon energy is from the cell's curvature along Q about that minimum, and its Huang–Rhys factor counts the phonons in its relaxation. A barrier on the curves is the least classical energy at which the two states meet, with the carrier at its band's edge. Tunnelling or a crossing off the line can make a real activation energy far lower, and a repulsive centre's field adds to it. Marcus's is (released − λ)²/4λ, for the mean relaxation energy λ, where the two are within twofold. A capture is inverted if it releases more than the final charge's relaxation energy. Light's energies are vertical ones, between the level and that band's edge. They're given where they lie in the gap and both charges keep the carrier on the defect, and don't show that it glows. A width is at half height, for a Gaussian. It takes one vibration along the line for all those in the cell, and so is narrower than they would give wherever soft and stiff ones both take part. A cross-section is for direct capture by many phonons alone, into one final structure, and is the coefficient over √(3kT/m), with the density-of-states mass. It leaves out capture through excited or hydrogen-like states, other vibrations, Auger capture and light, so a real one can be far larger. The carrier is taken to be in its band, though many oxides trap holes by themselves. A host's atom between the sites, with an empty site beside it, has sometimes just swung aside by about 1 Å, with its bonds whole. A small v is a vacancy.", "notes_with_values_in_HSE06_unless_they_name_another_method": ["Some of these results are doubtful; see the notes after them."], "band_gap_eV": {"HSE06": 3.02, "DD-r²SCAN": 4.08, "HISS": 4.04, "r²SCAN": 1.79}, "level_above_valence_band_eV": {"HSE06": 2.24, "DD-r²SCAN": 2.92, "HISS": 2.93, "r²SCAN": 1.26}, "distance_between_the_minima_u½Å": {"HSE06": 6.89, "DD-r²SCAN": 7.01, "HISS": 7.06, "r²SCAN": 7.03}, "longest_move_of_an_atom_Å": {"HSE06": 0.76, "DD-r²SCAN": 0.77, "HISS": 0.77, "r²SCAN": 0.78}, "part_of_each_relaxation_energy_from_ions_beyond_the_cell_eV": 0.26, "states": [{"charge": 2, "net_spin_μB": 1, "structure_in_HSE06": "One H lies between the sites, with 1 O at 0.97 Å. A 4-fold site of O is empty, 2.22 Å from the H. Of the host's other atoms, these have drawn together: In–O from 3.38 to 2.41 Å.", "relaxation_energy_eV": {"HSE06": 1.28, "DD-r²SCAN": 1.39, "HISS": 1.47, "r²SCAN": 1.15}, "phonon_energy_meV": {"HSE06": 19, "DD-r²SCAN": 20, "HISS": 20, "r²SCAN": 19}, "Huang_Rhys_factor": {"HSE06": 57.0, "DD-r²SCAN": 60.0, "HISS": 64.0, "r²SCAN": 51.0}}, {"charge": 1, "net_spin_μB": 0, "structure_in_HSE06": "One H lies between the sites, with 1 O at 0.97 Å. A 4-fold site of O is empty, 2.31 Å from the H. Of the host's other atoms, these have drawn together: In–O from 3.38 to 2.45 Å, In–Zn from 3.57 to 2.95 Å and Zn–In from 3.54 to 2.93 Å.", "relaxation_energy_eV": {"HSE06": 0.89, "DD-r²SCAN": 0.94, "HISS": 1.04, "r²SCAN": 0.78}, "phonon_energy_meV": {"HSE06": 18, "DD-r²SCAN": 18, "HISS": 19, "r²SCAN": 18}, "Huang_Rhys_factor": {"HSE06": 38.0, "DD-r²SCAN": 41.0, "HISS": 45.0, "r²SCAN": 32.0}}], "electron_capture": {"reaction": "v_O–H_i(+2) + e⁻ → v_O–H_i(+1)", "centre": "attractive", "energy_released_eV": {"HSE06": 0.78, "DD-r²SCAN": 1.16, "HISS": 1.11, "r²SCAN": 0.53}, "barrier_rests_on_an_extended_curve_in": "DD-r²SCAN and HISS", "barrier_on_the_curves_eV": {"HSE06": 0.01, "DD-r²SCAN": 0.03, "HISS": 0.0, "r²SCAN": 0.05}, "Marcus's_barrier_eV": {"HSE06": 0.02, "DD-r²SCAN": 0.0, "HISS": 0.0, "r²SCAN": 0.05}, "emitted_light_eV": {"DD-r²SCAN": 0.22, "HISS": 0.07}, "absorbed_light_that_frees_the_carrier_eV": {"HSE06": 2.06, "DD-r²SCAN": 2.55, "HISS": 2.58, "r²SCAN": 1.68}, "doubts_on_the_cross_section": "A value over 1.7e-13 cm² passes what s-wave scattering allows at 300 K, so it only shows that the capture is very fast.", "direct_multiphonon_cross_section_at_300_K_cm²": {"HSE06": 1.4e-11, "DD-r²SCAN": 6.1e-12, "HISS": 1.5e-11, "r²SCAN": 5.2e-12}, "its_range_among_the_hybrids_in_decades": 0.4, "in_HSE06": {"coupling_eV_per_u½Å": 0.11, "coupling_taken_at": "v_O–H_i(+1)", "Sommerfeld_factor_at_300_K": 14.0, "coefficient_at_300_K_cm³_per_s": 0.00034, "cross_section_cm²": {"150 K": 3.2e-11, "450 K": 8.6e-12}, "its_activation_energy_near_300_K_eV": -0.03}}, "hole_capture": {"reaction": "v_O–H_i(+1) + h⁺ → v_O–H_i(+2)", "centre": "repulsive", "energy_released_eV": {"HSE06": 2.24, "DD-r²SCAN": 2.92, "HISS": 2.93, "r²SCAN": 1.26}, "barrier_rests_on_an_extended_curve_in": "r²SCAN", "barrier_on_the_curves_eV": {"r²SCAN": 0.0}, "Marcus's_barrier_eV": {"HSE06": 0.3, "DD-r²SCAN": 0.66, "HISS": 0.56, "r²SCAN": 0.02}, "emitted_light_eV": {"HSE06": 0.95, "DD-r²SCAN": 1.53, "HISS": 1.46, "r²SCAN": 0.11}, "its_width_at_0_K_eV": {"HSE06": 0.41, "DD-r²SCAN": 0.42, "HISS": 0.43}, "absorbed_light_that_frees_the_carrier_eV": {"DD-r²SCAN": 3.86, "HISS": 3.98}, "direct_multiphonon_cross_section_at_300_K_cm²": {"HSE06": 2e-23, "DD-r²SCAN": "under 1e-24", "HISS": "under 1e-24", "r²SCAN": 3.4e-20}, "in_HSE06": {"coupling_eV_per_u½Å": 0.0006, "coupling_taken_at": "v_O–H_i(+2)", "Sommerfeld_factor_at_300_K": 0.00055, "coefficient_at_300_K_cm³_per_s": 1.6e-16, "cross_section_cm²": {"150 K": "under 1e-24", "450 K": 2.3e-22}, "its_activation_energy_near_300_K_eV": 0.16}}, "agreement_between_methods": {"the_level_lies": {"in the gap's upper half": "HSE06, DD-r²SCAN, HISS and r²SCAN"}, "the_lower_barrier_on_the_curves_is": {"the electron's": "HSE06, DD-r²SCAN and HISS", "neither, within 0.05 eV or both too high": "r²SCAN"}, "the_electron's_capture_is": {"not inverted": "HSE06 and r²SCAN", "inverted": "DD-r²SCAN and HISS"}, "the_hole's_capture_is": {"inverted": "HSE06, DD-r²SCAN, HISS and r²SCAN"}, "range_of_λ_among_the_hybrids_as_percent_of_its_mean": 15}, "atoms_in_HSE06": {"orbital_that_takes_the_carrier": "By Löwdin's projections at x = 0.43 and one k-point, which can make like atoms differ, it has 16% on In1 (mostly p), 15% on In2 (mostly p), 8% on Zn2 (mostly s), 5% on O5 (mostly p) and 5% on In3 (mostly p), and 7% on the half of the atoms that is furthest from the defect.", "bonds_and_near_distances_that_change_most_Å_from_+2_to_+1": ["Zn2–O8 2.091 → 2.938", "Zn2–In2 3.739 → 2.932", "In1–Zn2 3.736 → 2.951", "In3–Zn2 4.258 → 3.674", "In1–In2 3.415 → 3.221", "O6–Zn3 2.462 → 2.329", "O1–Zn2 1.996 → 2.128", "Ga2–O7 2.270 → 2.164", "In3–In2 3.517 → 3.435"], "shortest_distances_between_a_vacancy's_neighbours_Å": ["In–In 3.42 → 3.22 (3.32 in the perfect crystal)", "Zn–In 3.74 → 2.93 (3.54 in the perfect crystal)", "In–Zn 3.74 → 2.95 (3.57 in the perfect crystal)", "In–In 3.48 → 3.41 (3.32 in the perfect crystal)", "In–In 3.52 → 3.44 (3.30 in the perfect crystal)", "In–Zn 4.26 → 3.67 (3.54 in the perfect crystal)"], "columns": "atom | place at x = 0, in Å from the defect's middle | move to x = 1, in Å | moments at x = 0 and 1, in μB | Bader charges likewise", "nearest_atoms": ["H1 | -0.85 0.53 -0.47 | -0.07 0.05 -0.02 | 0.01 0.00 | 0.60 0.59", "O1 | -0.83 0.33 -1.43 | 0.02 -0.02 0.00 | 0.02 0.00 | -1.30 -1.30", "O2 | -0.81 2.20 0.53 | -0.01 0.00 -0.01 | 0.01 0.00 | -1.31 -1.31", "O3 | -2.51 -0.55 0.41 | -0.01 0.00 -0.01 | 0.01 0.00 | -1.33 -1.33", "Zn1 | -0.82 2.45 -1.50 | 0.02 -0.03 -0.04 | 0.00 0.00 | 1.36 1.35", "Zn2 | 0.92 -0.59 -1.70 | 0.10 -0.09 0.75 | 0.08 0.00 | 1.26 0.78", "In1 | 2.56 0.43 1.49 | -0.08 -0.07 -0.10 | 0.17 0.00 | 1.72 1.66", "In2 | 0.85 -2.52 1.50 | 0.02 0.10 -0.10 | 0.15 0.00 | 1.76 1.68", "Ga1 | -2.55 -0.61 -1.52 | 0.03 0.01 -0.02 | 0.00 0.00 | 2.00 1.99", "In3 | -0.89 0.49 2.00 | 0.01 -0.01 -0.03 | 0.08 0.00 | 1.85 1.88", "O4 | -0.79 -1.54 2.43 | -0.02 0.00 0.02 | 0.05 0.00 | -1.28 -1.29", "O5 | 2.47 -1.48 2.58 | 0.04 -0.03 0.03 | 0.06 0.00 | -1.32 -1.33", "O6 | 2.53 0.44 -1.69 | -0.01 -0.03 -0.06 | 0.02 0.00 | -1.34 -1.33", "O7 | 0.77 -2.49 -1.81 | 0.01 0.06 -0.04 | 0.02 0.00 | -1.33 -1.33", "O8 | 0.69 -0.56 -3.78 | 0.00 0.01 -0.09 | 0.00 0.00 | -1.34 -1.33", "Ga2 | 0.77 -2.48 -4.08 | 0.01 0.06 0.07 | 0.00 0.00 | 1.98 1.99", "Zn3 | 2.48 0.42 -4.15 | -0.05 -0.03 0.08 | 0.00 0.00 | 1.35 1.36"]}, "curves_in_HSE06": {"columns": "x | Q in u½Å | the cell's energy in eV above its own minimum, of v_O–H_i(+2) | of v_O–H_i(+1). Brackets mark a point that the curve leaves out, as one charge's electrons are changing their state there or before it, and a dash one that wasn't obtained.", "points": ["-0.67 | -4.60 | 2.695 | (3.591)", "-0.55 | -3.81 | 1.478 | (2.355)", "-0.41 | -2.86 | 0.642 | (1.485)", "-0.31 | -2.16 | 0.309 | (1.117)", "0.00 | 0.00 | 0.000 | 0.631", "0.14 | 0.98 | 0.032 | 0.532", "0.29 | 1.97 | 0.108 | 0.441", "0.43 | 2.95 | 0.213 | 0.340", "0.57 | 3.93 | 0.346 | 0.228", "0.71 | 4.92 | 0.516 | 0.119", "0.86 | 5.90 | 0.735 | 0.035", "1.00 | 6.89 | 1.020 | 0.000", "1.30 | 8.94 | 1.898 | 0.217", "1.48 | 10.19 | 2.673 | 0.638", "1.68 | 11.54 | (3.775) | 1.439", "1.86 | 12.84 | (5.139) | 2.649"]}, "repeats": {"HSE06_in_84_sites_at_one_k_point": {"note": "A relaxation energy is a rough one, from an extended curve.", "level_above_valence_band_eV": 2.2, "distance_u½Å": 7.01, "relaxation_energies_eV": [1.3, 0.92], "barriers_eV": {"electron": 0.01, "hole": 0.25}}}, "host_crystal": {"primitive_cell_Å": ["6.6346 0.0248 0.0275", "-1.6479 2.8543 0.0000", "1.6985 0.9806 8.6074"], "supercell_matrix": [[-2, -3, 1], [0, 3, -1], [-1, -3, -1]], "nearest_image_Å": 13.2, "means_over_directions_in_r²SCAN": {"optical_permittivity": 4.05, "static_permittivity": 11.9, "mean_longitudinal_optical_phonon_meV": 70}, "masses_of_one_band_and_valley_in_HSE06": {"electron": {"density_of_states": 0.25, "harmonic_mean": 0.25}, "hole": {"density_of_states": 2.1, "harmonic_mean": 1.7}}}, "notes_on_the_results": {"notes_with_values_in_HSE06_unless_they_name_another_method": ["v_O–H_i(+2) is never the lowest charge (a negative U), by at least 0.73 eV: +3 and +1 are equal at 1.86 eV from the valence band's edge, though their lowest states and its own aren't all on one kind of site.", "This v_O–H_i(+1) lies 1.10 eV above the lowest that was found at that charge, which lies on site 1 of O's 4 kinds (2 Ga and 2 Zn at a mean 1.99 Å in the crystal). The level between the two charges' lowest states, which needs a change of site, is at 1.14 eV from the valence band's edge.", "In the search for starts this pair at +2 lay above its separated parts at every Fermi level, so there it isn't bound, and would last only while they can't move.", "In HSE06, DD-r²SCAN, HISS and r²SCAN an atom moves by over 0.6 Å, so one straight vibration describes the change only roughly."]}, "run_times": ["HSE06 relaxation and search for lower electronic states in our DFT code, 3 runs (168 atoms): 27 to 35 s each on one H200.", "HSE06 relaxation and search for lower electronic states in our DFT code (168 atoms): 66 s on one H100.", "HSE06 in our DFT code: both charges' relaxations, the points of both curves, and the searches for lower electronic states, 2 runs (84 to 168 atoms): 130 to 277 s each on one H200.", "HSE06 relaxation of the perfect supercell, and band edges in the primitive cell, in our DFT code, 2 runs (84 to 168 atoms): 17 to 20 s each on one H200.", "HSE06 electron–phonon couplings with the band edges in our DFT code (168 atoms): 136 s on one H200.", "DD-r²SCAN in our DFT code: both charges' relaxations, the points of both curves, and the searches for lower electronic states (168 atoms): 255 s on one H200.", "DD-r²SCAN relaxation of the perfect supercell, and band edges in the primitive cell, in our DFT code (168 atoms): 27 s on one H200.", "HISS in our DFT code: both charges' relaxations, the points of both curves, and the searches for lower electronic states (168 atoms): 330 s on one H200.", "HISS relaxation of the perfect supercell, and band edges in the primitive cell, in our DFT code (168 atoms): 41 s on one H200.", "r²SCAN in our DFT code: both charges' relaxations, the points of both curves, and the searches for lower electronic states (168 atoms): 914 s on 32 vCPUs (AMD EPYC).", "r²SCAN relaxation of the perfect supercell, and band edges in the primitive cell, in our DFT code (168 atoms): 18 s on 32 vCPUs (AMD EPYC)."]}